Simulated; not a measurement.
{"formula": "BaPd2As2", "space_group": "P4/mmm", "property": "optical response and colour of a metal", "method": {"name": "r²SCAN", "program": "dft", "known_error": "In our tests on 21 metals, its reflectance near 633 nm missed the measured one by 4 percentage points in the median, but by 19 to 28 in copper, TiN and AuAl₂, and in an earlier test by 38 in VN."}, "notes": ["The spectrum is that of independent particles, without local fields or spin–orbit coupling. The free electrons' damping isn't calculated, but taken as 0.1 eV. The transitions between bands are smeared by 0.1 eV, and their lifetimes, which would smooth peaks and dips, are left out.", "A reflectance is a flat surface's at normal incidence, and the colour is that of its mirror reflection in daylight. They and ε are means over polarisations. The film is free-standing and has that mean ε, and the sunlight is AM1.5G. The sphere is far smaller than the wavelength, and a value for a range is a mean over photon energy.", "The lowest plasmon is taken as the first energy at which ε₁ rises through zero with an ε₂ under 2, or under 5 if that zero is sharp. The strongest peak of energy loss can lie far higher. Over 8 eV ε₁ often grazes zero, so the plasmon can be many eV wide, and another zero could have counted. Its energy hasn't been tested against measurement."], "structure": {"cell": {"a": 4.376, "c": 5.822}, "sites": [["Ba", "1a", 0, 0, 0], ["Pd", "2e", 0, 0.5, 0.5], ["As", "2h", 0.5, 0.5, 0.2729]], "relaxed_in": "r²SCAN", "starting_structure": "a calculated one from the Materials Project"}, "values": {"unscreened_plasma_energy_of_free_electrons_eV": 4.23, "least_unscreened_plasma_energy_over_polarisations_eV": 3.19, "polarisation_of_plasmon_and_onset": "across c", "lowest_plasmon_eV": 12.4, "interband_onset_eV": null, "reflectance_percent": {"450 nm": 34, "550 nm": 38, "633 nm": 38, "650 nm": 38}, "permittivity_at_633_nm": {"ε1": 1.9, "ε2": 9.7}, "interband_ε2": {"0.5 eV": 26, "0.75 eV": 19, "1 eV": 14, "1.25 eV": 9.9, "1.5 eV": 9.9, "2 eV": 9.6, "3 eV": 7.2, "5 eV": 6.1}, "colour_CIELAB": {"L*": 68, "a*": -1, "b*": 5, "C*": 5}, "sunlight_absorbed_by_an_opaque_piece_percent": 53, "daylight_through_a_10_nm_film_percent": 43, "width_of_hyperbolic_range_eV": 0.0, "absorption_of_a_small_sphere_in_water_um2_per_um3": {"400 to 700 nm": 22, "700 to 1350 nm": 12}, "mean_interband_ε2_from_800_to_2500_nm": 15}, "ground_state": {"method": "r²SCAN", "program": "dft", "energy_above_hull_meV_per_atom": 0, "magnetic_order": "none"}, "notes_on_the_results": {"notes": ["The free electrons' plasma energy is 4.23 eV (4.7 across c and 3.2 along c). The plasmon is given for light polarised across c, where the crystal conducts best. That polarisation's ε₁ first rises through zero at 1.56 eV, but with an ε₂ of 8.6 that is too damped to count as a plasmon. The lowest zero that is sharp, or has little loss, is the plasmon at 12.40 eV.", "For light polarised across c, the ε₂ of the transitions between bands is already over 1 at 0.3 eV, the lowest energy that is looked at, so no onset is given. A clear window, in which it stays under 1 just above the plasmon, is looked for only where the plasmon lies under 5 eV.", "At 633 nm, depending on the polarisation, it reflects 37% across c and 41% along c, a contrast of 5 points by the unrounded values.", "The absorption of a small sphere of it in water has no strong, clear peak between 0.5 and 5 eV, but rises to 46 μm² per μm³ by 5 eV. The sphere's plasmon needs ε₁ near −3.5 and a small ε₂.", "From 5.17 eV to 7.30 eV, ε₁ is negative for one polarisation and positive for another, and that is the widest of several such stretches. But to count as hyperbolic it has to be larger in size than ε₂ in both, and no such range is 0.05 eV wide. Within that stretch it comes nearest at 6.28 eV, where ε is 1.7 + 5.6i across c and −1.5 + 4.9i along c."]}, "run_times": {"this_property": ["r²SCAN single point with independent-particle optics (5 atoms, 490 k-points, 47 empty bands): 7.5 min on 4 vCPUs (AMD EPYC)."]}}